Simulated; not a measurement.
{"formula": "Ba(AsF3)(AsF6)2", "space_group": "P2_12_12_1", "property": "spin–orbit splittings at the band edges", "method": {"name": "r²SCAN with spin–orbit coupling", "program": "dft", "known_error": "In our tests on 11 semiconductors with no atom heavier than tellurium, r²SCAN's split-off energies were typically 5% under the measured ones (in Carrier and Wei, arXiv:cond-mat/0403409), while its gaps are usually too narrow, and its spin splittings have had only one test against measurement (Sakano et al., arXiv:1205.3005)."}, "notes": ["The bands, and so the gap, were made self-consistent with spin–orbit coupling, with no atom moved.", "The remaining notes are on the crystal's structure and ground state.", "The gap of a halide in r²SCAN is typically 25 to 35% too narrow, by our tests."], "caution": "The crystal's structure or ground state is in some doubt; see the notes after the results.", "structure": {"cell": {"a": 11.075, "b": 10.444, "c": 10.471}, "sites": [["Ba", "4a", 0.1056, 0.2658, 0.3724], ["As", "4a", 0.022, 0.717, 0.7313], ["As", "4a", 0.1598, 0.0007, 0.0832], ["As", "4a", 0.1646, 0.4598, 0.0758], ["F", "4a", 0.0134, 0.5534, 0.7338], ["F", "4a", 0.0344, 0.9382, 0.0014], ["F", "4a", 0.0522, 0.5781, 0.0663], ["F", "4a", 0.0776, 0.2344, 0.6395], ["F", "4a", 0.0604, 0.0809, 0.1871], ["F", "4a", 0.0561, 0.348, 0.1252], ["F", "4a", 0.1604, 0.1288, 0.9809], ["F", "4a", 0.1412, 0.4201, 0.9198], ["F", "4a", 0.148, 0.7229, 0.8343], ["F", "4a", 0.2225, 0.6549, 0.5898], ["F", "4a", 0.2209, 0.9401, 0.6705], ["F", "4a", 0.1493, 0.8655, 0.1802], ["F", "4a", 0.1842, 0.4959, 0.2372], ["F", "4a", 0.2285, 0.425, 0.534], ["F", "4a", 0.2416, 0.0816, 0.4816]], "relaxed_in": "r²SCAN", "starting_structure": "a guess, made by putting other elements into another crystal's structure, and relaxing or resizing it with learned potentials"}, "values": {"r²SCAN_gap_without_the_coupling_eV": 6.01, "r²SCAN_gap_with_the_coupling_eV": 6.01, "valence_top_at": "Γ", "conduction_bottom_at": "Γ", "valence_spin_splitting_meV": 0, "valence_spin_splitting_coefficient_α_eV_Å": "under 0.05", "conduction_spin_splitting_meV": 0, "conduction_spin_splitting_coefficient_α_eV_Å": "under 0.05"}, "ground_state": {"method": "r²SCAN", "program": "dft", "energy_above_hull_meV_per_atom": 0, "magnetic_order": "none"}, "notes_on_the_results": {"notes": ["Without the coupling, neither edge is a threefold level that lies clear of the other bands, so no split-off energy is given.", "Spins at the valence edge: the band's two branches lie within 1 meV of each other. Near Γ they have no splitting that is linear in k, or one with a coefficient under 0.05 eV Å.", "Spins at the conduction edge: the band's two branches lie within 1 meV of each other. Near Γ they have no splitting that is linear in k, or one with a coefficient under 0.05 eV Å. The fit gives about 0.010, which is too small to be resolved here.", "The remaining notes are on the crystal's structure and ground state.", "The crystal's relaxation moved far from the starting structure."]}, "run_times": {"this_property": ["r²SCAN+SOC single point with band energies (76 atoms, 8 k-points, with a search for the band edges over many further k-points): 14 min on 16 vCPUs (AMD EPYC)."]}}